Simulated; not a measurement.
{"material": "NiAl(110) on Ta₂O₅(110) (B-type pentoxide structure)", "family": "metal films on ceramics with which they would react", "design": {"metal": "NiAl(110)", "substrate": "Ta2O5(110)"}, "interface": "NiAl(110) on Ta₂O₅(110) (B-type pentoxide structure)", "metal_structure": "caesium chloride", "model": "A clean film on a clean face, at 0 K. It is strained to a common cell with at least six of its atoms to a layer, and never to a smaller one or a multiple of that, even where the two lattices match, so it usually meets the face at many different sites. The work of adhesion is the work to part them, or twice the metal's surface energy if that is less. The contact angle follows from it by the Young–Dupré equation.", "method": "r²SCAN+rVV10 with PAW at 450 eV, in the DFT code. The learned potential PET-MAD searched for the face's reconstruction and the film's placing, and DFT relaxed the lowest that it found, with the ceramic's lower half held and the film's outer layers rigid. There is no dipole correction. Each material's crystal and surface energy, and an insulator's band edges, were calculated once beforehand, and aren't among this design's timed runs.", "check_against_measurements": {"summary": "This method failed its check. On 45 pairs that would react, changes in the work of adhesion were 1.3 J/m² from those of liquid drops, mostly read at second hand, where 0.45 was allowed and predicting none gives 0.94. Under half of the large changes had the right sign. The drops' works were divided by 0.78, for temperature. A real drop lies on the products of its reaction, while this film lies on the unreacted crystal. The angle was not scored, and the height and any barrier are unchecked.", "properties": {}}, "warnings": ["There is no Hubbard U, and no spin unless the metal is a magnet, so electrons that pass to the oxide's cations are poorly described.", "The film is perfectly ordered, and none of its elements is let gather at a face. Its contact angle is only formal."], "work_of_adhesion_J_per_m2": 0.98, "work_to_part_J_per_m2": 0.98, "work_to_part_before_sides_relax_J_per_m2": 1.65, "work_to_part_by_PET_MAD_J_per_m2": 0.57, "given_back_as_sides_relax_J_per_m2": {"film": 0.22, "ceramic": 0.45}, "contact_angle_degrees": 121, "metal_surface_energy_J_per_m2": 2.0, "ceramic_surface_energy_mean_of_both_faces_J_per_m2": 1.43, "first_layer_above_highest_ceramic_atom_angstrom": 2.13, "first_layer_to_nearest_ceramic_atom": {"Al–O": {"least_angstrom": 1.88, "mean_angstrom": 2.7, "film_atoms": 10, "film_atoms_near_the_least": 4, "near_means_within_angstrom": 0.35}, "Al–Ta": {"least_angstrom": 2.79, "mean_angstrom": 3.33, "film_atoms": 10, "film_atoms_near_the_least": 5, "near_means_within_angstrom": 0.35}, "Ni–O": {"least_angstrom": 2.12, "mean_angstrom": 3.03, "film_atoms": 10, "film_atoms_near_the_least": 2, "near_means_within_angstrom": 0.35}, "Ni–Ta": {"least_angstrom": 2.73, "mean_angstrom": 3.46, "film_atoms": 10, "film_atoms_near_the_least": 3, "near_means_within_angstrom": 0.35}}, "in_the_top_angstrom_of_a_cell_of_the_bare_face": "2 O and 1 Ta", "area_angstrom2": 110.0, "film_principal_strains": [-0.0005, -0.0467], "angle_as_laid_between_film_shortest_in_plane_bond_and_face_shortest_repeat_degrees": 53.8, "k_mesh": [5, 2, 1], "electron_barrier_with_HSE06_edges_eV": 1.54, "ceramic_HSE06_gap_on_its_mesh_eV": 4.79, "barrier_range_over_the_middle_atoms_eV": 0.85, "barrier_definition": "The bulk's HSE06 conduction edge, lined up on the electrostatic potential at the slab's middle atoms, less the slab's r²SCAN+rVV10 Fermi level. The range is the span of those atoms' line-ups. That span is between single sites of a thin, relaxed slab, and isn't the mean's error. In 173 test designs the innermost atoms alone moved the mean by at most about 0.25 eV.", "bulk_HSE06_and_r2SCAN_edges_seconds_on_16_CPUs": 100, "crystals": ["Ta₂O₅ is indexed in C2/c, with a = 12.782 Å, b = 4.846 Å, c = 5.512 Å, β = 104.2°, as DFT relaxed it. It started from the Crystallography Open Database's entry 1528678, of Nb2O5, which PET-MAD relaxed first.", "NiAl is indexed in Pm-3m, with a = 2.857 Å, as DFT relaxed it. It started from the Crystallography Open Database's entry 9008802, which PET-MAD relaxed first."], "structure_relaxed_by_PET_MAD": {"cell_angstrom": [[5.512, 0.0, 0.0], [0.807, 19.957, 0.0], [0.0, 0.0, 27.775]], "elements": ["O", "O", "O", "Ta", "Ta", "Ta", "O", "O", "O", "O", "O", "O", "O", "O", "O", "Ta", "Ta", "Ta", "O", "O", "O", "O", "O", "O", "Ta", "Ta", "Ta", "O", "O", "O", "O", "O", "O", "O", "O", "O", "Ta", "Ta", "Ta", "O", "O", "O", "O", "O", "O", "Ta", "Ta", "Ta", "O", "O", "O", "O", "O", "O", "O", "O", "O", "Ta", "Ta", "Ta", "O", "O", "O", "O", "O", "O", "Ta", "Ta", "Ta", "O", "O", "O", "O", "O", "O", "O", "O", "O", "Ta", "Ta", "Ta", "O", "O", "O", "Al", "Al", "Al", "Al", "Al", "Al", "Al", "Al", "Al", "Al", "Ni", "Ni", "Ni", "Ni", "Ni", "Ni", "Ni", "Ni", "Ni", "Ni", "Al", "Al", "Al", "Al", "Al", "Al", "Al", "Al", "Al", "Al", "Ni", "Ni", "Ni", "Ni", "Ni", "Ni", "Ni", "Ni", "Ni", "Ni", "Al", "Al", "Al", "Al", "Al", "Al", "Al", "Al", "Al", "Al", "Ni", "Ni", "Ni", "Ni", "Ni", "Ni", "Ni", "Ni", "Ni", "Ni", "Al", "Al", "Al", "Al", "Al", "Al", "Al", "Al", "Al", "Al", "Ni", "Ni", "Ni", "Ni", "Ni", "Ni", "Ni", "Ni", "Ni", "Ni"], "positions_angstrom": [[5.238, 4.627, 5.5], [3.67, 11.279, 5.5], [2.101, 17.931, 5.5], [0.214, 2.833, 6.097], [4.158, 9.485, 6.097], [2.589, 16.138, 6.097], [0.276, 0.993, 5.628], [4.22, 7.646, 5.628], [2.652, 14.298, 5.628], [2.724, 0.576, 6.55], [1.156, 7.229, 6.55], [5.099, 13.881, 6.55], [1.899, 3.075, 6.663], [5.842, 9.727, 6.663], [4.274, 16.38, 6.663], [5.02, 6.116, 6.748], [3.451, 12.768, 6.748], [1.883, 19.42, 6.748], [4.558, 2.713, 7.479], [2.99, 9.365, 7.479], [1.421, 16.017, 7.479], [3.505, 5.5, 7.644], [1.936, 12.152, 7.644], [5.88, 18.804, 7.644], [2.895, 1.831, 7.968], [1.326, 8.483, 7.968], [5.27, 15.136, 7.968], [0.696, 5.204, 8.106], [4.64, 11.856, 8.106], [3.071, 18.508, 8.106], [1.092, 0.964, 8.439], [5.036, 7.617, 8.439], [3.467, 14.269, 8.439], [3.882, 0.627, 9.082], [2.314, 7.279, 9.082], [0.745, 13.931, 9.082], [2.202, 5.169, 9.203], [0.634, 11.821, 9.203], [4.577, 18.474, 9.203], [2.566, 3.295, 9.241], [0.997, 9.947, 9.241], [4.941, 16.599, 9.241], [5.349, 2.967, 10.299], [3.772, 9.664, 10.219], [2.222, 16.301, 10.23], [0.095, 1.142, 10.203], [4.048, 7.839, 10.16], [2.535, 14.46, 10.185], [4.004, 5.624, 10.284], [2.428, 12.27, 10.279], [0.853, 18.916, 10.322], [1.302, 5.373, 10.954], [5.232, 11.937, 10.957], [3.651, 18.648, 10.974], [1.698, 1.128, 11.247], [5.661, 7.875, 11.142], [4.108, 14.436, 11.204], [5.004, 4.533, 11.491], [3.34, 11.106, 11.499], [1.811, 17.731, 11.491], [4.422, 0.792, 11.784], [2.895, 7.519, 11.718], [1.332, 14.121, 11.707], [3.51, 3.646, 12.326], [1.815, 10.228, 12.224], [5.804, 16.83, 12.256], [2.768, 0.235, 12.499], [1.234, 7.007, 12.427], [5.259, 13.407, 12.397], [0.66, 3.449, 12.871], [4.482, 9.975, 12.893], [2.913, 16.514, 12.798], [5.17, 5.869, 12.829], [3.576, 12.419, 12.821], [2.084, 19.004, 12.916], [2.133, 5.697, 13.802], [0.603, 12.146, 13.747], [4.596, 18.559, 13.93], [2.237, 3.754, 13.655], [0.585, 10.208, 13.621], [4.508, 16.623, 13.583], [2.461, 1.61, 13.912], [1.018, 8.242, 13.884], [5.016, 14.668, 13.897], [8.658, 34.157, 16.089], [8.545, 30.072, 16.194], [8.417, 25.992, 15.66], [8.224, 21.852, 15.726], [8.819, 38.097, 16.083], [11.401, 34.178, 15.714], [11.23, 30.044, 16.257], [11.134, 25.952, 16.035], [11.001, 22.042, 16.116], [11.605, 38.246, 15.673], [10.181, 36.184, 16.254], [9.969, 32.124, 16.177], [9.826, 28.0, 16.245], [9.602, 23.946, 16.217], [9.52, 20.076, 16.443], [7.317, 36.181, 16.224], [7.168, 32.05, 15.871], [7.085, 28.041, 15.988], [7.006, 23.951, 16.223], [6.738, 20.078, 16.37], [8.751, 36.071, 18.202], [8.579, 32.083, 18.116], [8.423, 28.049, 18.147], [8.289, 24.075, 18.23], [8.114, 20.08, 18.282], [11.526, 36.065, 18.224], [11.374, 32.086, 18.113], [11.22, 28.043, 18.16], [11.052, 24.069, 18.185], [10.892, 20.101, 18.293], [10.072, 34.086, 18.157], [9.893, 30.066, 18.261], [9.734, 26.045, 18.153], [9.568, 22.088, 18.198], [10.239, 38.049, 18.199], [7.291, 34.077, 18.176], [7.146, 30.065, 18.273], [7.01, 26.054, 18.113], [6.851, 22.084, 18.236], [7.449, 38.059, 18.232], [8.687, 34.06, 20.254], [8.526, 30.069, 20.254], [8.365, 26.077, 20.254], [8.203, 22.086, 20.254], [8.849, 38.052, 20.254], [11.443, 34.06, 20.254], [11.282, 30.069, 20.254], [11.121, 26.077, 20.254], [10.959, 22.086, 20.254], [11.605, 38.052, 20.254], [10.146, 36.056, 20.254], [9.985, 32.065, 20.254], [9.823, 28.073, 20.254], [9.662, 24.082, 20.254], [9.501, 20.09, 20.254], [7.39, 36.056, 20.254], [7.229, 32.065, 20.254], [7.067, 28.073, 20.254], [6.906, 24.082, 20.254], [6.745, 20.09, 20.254], [8.768, 36.056, 22.274], [8.607, 32.065, 22.274], [8.445, 28.073, 22.274], [8.284, 24.082, 22.274], [8.123, 20.09, 22.274], [11.524, 36.056, 22.274], [11.363, 32.065, 22.274], [11.201, 28.073, 22.274], [11.04, 24.082, 22.274], [10.879, 20.09, 22.274], [10.065, 34.06, 22.274], [9.904, 30.069, 22.274], [9.743, 26.077, 22.274], [9.581, 22.086, 22.274], [10.227, 38.052, 22.274], [7.309, 34.06, 22.274], [7.148, 30.069, 22.274], [6.987, 26.077, 22.274], [6.825, 22.086, 22.274], [7.471, 38.052, 22.274]]}, "structure_relaxed_by_DFT": {"cell_angstrom": [[5.512, 0.0, 0.0], [0.807, 19.957, 0.0], [0.0, 0.0, 27.775]], "elements": ["O", "O", "O", "Ta", "Ta", "Ta", "O", "O", "O", "O", "O", "O", "O", "O", "O", "Ta", "Ta", "Ta", "O", "O", "O", "O", "O", "O", "Ta", "Ta", "Ta", "O", "O", "O", "O", "O", "O", "O", "O", "O", "Ta", "Ta", "Ta", "O", "O", "O", "O", "O", "O", "Ta", "Ta", "Ta", "O", "O", "O", "O", "O", "O", "O", "O", "O", "Ta", "Ta", "Ta", "O", "O", "O", "O", "O", "O", "Ta", "Ta", "Ta", "O", "O", "O", "O", "O", "O", "O", "O", "O", "Ta", "Ta", "Ta", "O", "O", "O", "Al", "Al", "Al", "Al", "Al", "Al", "Al", "Al", "Al", "Al", "Ni", "Ni", "Ni", "Ni", "Ni", "Ni", "Ni", "Ni", "Ni", "Ni", "Al", "Al", "Al", "Al", "Al", "Al", "Al", "Al", "Al", "Al", "Ni", "Ni", "Ni", "Ni", "Ni", "Ni", "Ni", "Ni", "Ni", "Ni", "Al", "Al", "Al", "Al", "Al", "Al", "Al", "Al", "Al", "Al", "Ni", "Ni", "Ni", "Ni", "Ni", "Ni", "Ni", "Ni", "Ni", "Ni", "Al", "Al", "Al", "Al", "Al", "Al", "Al", "Al", "Al", "Al", "Ni", "Ni", "Ni", "Ni", "Ni", "Ni", "Ni", "Ni", "Ni", "Ni"], "positions_angstrom": [[5.238, 4.627, 5.5], [3.67, 11.279, 5.5], [2.101, 17.931, 5.5], [0.214, 2.833, 6.097], [4.158, 9.485, 6.097], [2.589, 16.138, 6.097], [0.276, 0.993, 5.628], [4.22, 7.646, 5.628], [2.652, 14.298, 5.628], [2.724, 0.576, 6.55], [1.156, 7.229, 6.55], [5.099, 13.881, 6.55], [1.899, 3.075, 6.663], [5.842, 9.727, 6.663], [4.274, 16.38, 6.663], [5.02, 6.116, 6.748], [3.451, 12.768, 6.748], [1.883, 19.42, 6.748], [4.558, 2.713, 7.479], [2.99, 9.365, 7.479], [1.421, 16.017, 7.479], [3.505, 5.5, 7.644], [1.936, 12.152, 7.644], [5.88, 18.804, 7.644], [2.895, 1.831, 7.968], [1.326, 8.483, 7.968], [5.27, 15.136, 7.968], [0.696, 5.204, 8.106], [4.64, 11.856, 8.106], [3.071, 18.508, 8.106], [1.092, 0.964, 8.439], [5.036, 7.617, 8.439], [3.467, 14.269, 8.439], [3.882, 0.627, 9.082], [2.314, 7.279, 9.082], [0.745, 13.931, 9.082], [2.202, 5.169, 9.203], [0.634, 11.821, 9.203], [4.577, 18.474, 9.203], [2.566, 3.295, 9.241], [0.997, 9.947, 9.241], [4.941, 16.599, 9.241], [5.359, 2.961, 10.272], [3.769, 9.658, 10.18], [2.216, 16.296, 10.19], [0.109, 1.127, 10.224], [4.04, 7.832, 10.169], [2.52, 14.456, 10.189], [4.004, 5.617, 10.267], [2.414, 12.268, 10.263], [0.846, 18.914, 10.3], [1.303, 5.366, 10.937], [5.215, 11.948, 10.924], [3.648, 18.632, 10.951], [1.679, 1.082, 11.269], [5.658, 7.865, 11.129], [4.091, 14.441, 11.192], [5.001, 4.505, 11.477], [3.322, 11.083, 11.487], [1.817, 17.724, 11.47], [4.394, 0.8, 11.766], [2.887, 7.513, 11.706], [1.312, 14.131, 11.695], [3.503, 3.646, 12.289], [1.818, 10.205, 12.203], [5.809, 16.83, 12.214], [2.792, 0.2, 12.565], [1.224, 6.99, 12.427], [5.249, 13.394, 12.394], [0.64, 3.437, 12.835], [4.461, 9.96, 12.825], [2.89, 16.512, 12.761], [5.155, 5.861, 12.811], [3.55, 12.416, 12.791], [2.056, 18.999, 12.892], [2.112, 5.691, 13.797], [0.578, 12.134, 13.663], [4.552, 18.596, 13.81], [2.223, 3.743, 13.625], [0.546, 10.205, 13.595], [4.496, 16.614, 13.53], [2.456, 1.628, 13.894], [0.985, 8.236, 13.838], [4.976, 14.674, 13.869], [8.658, 34.226, 15.997], [8.529, 30.108, 16.138], [8.396, 26.004, 15.656], [8.193, 21.879, 15.733], [8.792, 38.147, 15.984], [11.393, 34.223, 15.703], [11.232, 30.086, 16.209], [11.096, 25.947, 15.936], [10.98, 22.075, 15.996], [11.581, 38.314, 15.567], [10.175, 36.256, 16.166], [9.955, 32.173, 16.148], [9.821, 28.024, 16.175], [9.575, 23.959, 16.156], [9.511, 20.107, 16.394], [7.299, 36.238, 16.15], [7.18, 32.152, 15.964], [7.052, 28.024, 15.938], [6.985, 23.969, 16.157], [6.696, 20.11, 16.32], [8.74, 36.1, 18.114], [8.568, 32.113, 18.074], [8.405, 28.077, 18.064], [8.27, 24.1, 18.154], [8.093, 20.105, 18.211], [11.507, 36.094, 18.14], [11.358, 32.108, 18.073], [11.209, 28.066, 18.088], [11.033, 24.096, 18.105], [10.874, 20.13, 18.235], [10.063, 34.123, 18.058], [9.876, 30.086, 18.202], [9.715, 26.07, 18.062], [9.55, 22.107, 18.112], [10.224, 38.085, 18.123], [7.273, 34.11, 18.05], [7.135, 30.092, 18.217], [6.995, 26.077, 17.972], [6.828, 22.112, 18.151], [7.432, 38.083, 18.151], [8.67, 34.083, 20.174], [8.509, 30.092, 20.174], [8.348, 26.1, 20.174], [8.186, 22.109, 20.174], [8.832, 38.074, 20.174], [11.426, 34.083, 20.174], [11.265, 30.092, 20.174], [11.104, 26.1, 20.174], [10.942, 22.109, 20.174], [11.588, 38.074, 20.174], [10.129, 36.079, 20.174], [9.968, 32.087, 20.174], [9.806, 28.096, 20.174], [9.645, 24.105, 20.174], [9.484, 20.113, 20.174], [7.373, 36.079, 20.174], [7.212, 32.087, 20.174], [7.05, 28.096, 20.174], [6.889, 24.105, 20.174], [6.728, 20.113, 20.174], [8.751, 36.079, 22.195], [8.59, 32.087, 22.195], [8.428, 28.096, 22.195], [8.267, 24.105, 22.195], [8.106, 20.113, 22.195], [11.507, 36.079, 22.195], [11.346, 32.087, 22.195], [11.184, 28.096, 22.195], [11.023, 24.105, 22.195], [10.862, 20.113, 22.195], [10.048, 34.083, 22.195], [9.887, 30.092, 22.195], [9.726, 26.1, 22.195], [9.564, 22.109, 22.195], [10.21, 38.074, 22.195], [7.292, 34.083, 22.195], [7.131, 30.092, 22.195], [6.97, 26.1, 22.195], [6.808, 22.109, 22.195], [7.454, 38.074, 22.195]]}, "notes_on_the_results": {"warnings": ["By PET-MAD's energies of known phases, these two would react, by 0.22 eV an atom. This is their contact before any new phase has grown."]}, "run_times": ["search of a film's placings with PET-MAD (164 atoms): 203 s on 16 vCPUs (AMD EPYC).", "r²SCAN+rVV10 relaxation of a slab, 5 runs (80 to 164 atoms): 73 to 1,245 s each on 16 vCPUs (AMD EPYC, Intel Xeon).", "r²SCAN+rVV10 levels of a slab (164 atoms): 178 s on 16 vCPUs (AMD EPYC)."]}